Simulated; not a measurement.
{"formula": "V6W5Mo", "space_group": "Immm", "property": "electric field gradients and quadrupole couplings", "method": {"name": "r²SCAN", "program": "dft", "known_error": "In our tests on 74 crystals, 83 quadrupole couplings of various elements lay typically 10% from the measured ones, and within 25% four times in five, though small ones can be far off."}, "notes": ["The gradients are for atoms at rest. Vzz is the tensor's principal value of largest size. A coupling is the size of eQVzz/h, for the isotope's tabulated quadrupole moment Q (Stone, IAEA, INDC(NDS)-0833, 2021). A site's number counts its element's sites in the structure's order.", "Spin–orbit coupling is left out, which can move the gradients at and beside W. In our tests it moved some heavy elements' by next to nothing, and Bi's in Bi₂Se₃ by over half.", "We haven't compared a gradient at W1 with measurement, so the known error doesn't cover it."], "caution": "Some of these results are doubtful; see the notes after them.", "values": {"sites": {"V1": {"Vzz_1e21_V_per_m2": -0.5, "asymmetry": 0.75, "Vzz_axis": "along c", "isotope": "51V", "quadrupole_coupling_size_MHz": 0.629, "highest_NQR_line_MHz": 0.127}, "V2": {"Vzz_1e21_V_per_m2": 0.44, "asymmetry": 0.06, "Vzz_axis": "along its bonds to Mo and W", "isotope": "51V", "quadrupole_coupling_size_MHz": 0.559, "highest_NQR_line_MHz": 0.12}, "W1": {"Vzz_1e21_V_per_m2": 2.38, "asymmetry": 0.23}, "W2": {"Vzz_1e21_V_per_m2": null}, "W3": {"Vzz_1e21_V_per_m2": null}, "Mo": {"Vzz_1e21_V_per_m2": null}}}, "structure": {"cell": {"a": 4.337, "b": 6.123, "c": 13.004}, "sites": [["V", "4g", 0, 0.2512, 0], ["V", "8l", 0, 0.2494, 0.3337], ["W", "2b", 0, 0.5, 0.5], ["W", "4i", 0, 0, 0.1664], ["W", "4j", 0.5, 0, 0.3324], ["Mo", "2c", 0.5, 0.5, 0]], "relaxed_in": "r²SCAN", "starting_structure": "a calculated one from the Alexandria database"}, "ground_state": {"method": "r²SCAN", "program": "dft", "energy_above_hull_meV_per_atom": 5, "magnetic_order": "none"}, "notes_on_the_results": {"notes": ["In 10²¹ V/m², Vzz comes out as −0.57 (asymmetry 0.35) at W2, −1.24 (asymmetry 0.15) at W3 and +0.31 (asymmetry 0.44) at Mo. That isn't given as a value, since it changes much with the k-points.", "At V2, a coarser mesh of k-points changes the gradient by 5%.", "By Löwdin's projections, V1's d orbitals hold 3.96 electrons, and dxy + dx²−y² − (dxz + dyz)/2 − dz² is −0.02, with z along the axis of Vzz; V2's d orbitals hold 3.98 electrons, and dxy + dx²−y² − (dxz + dyz)/2 − dz² is +0.01, with z along the axis of Vzz. These counts move charge from anions to cations, so they compare only between sites with like neighbours, and to about 0.03 electron. A positive imbalance makes Vzz more positive, but uneven p orbitals, which aren't counted, often outweigh it.", "At W1, a coarser mesh of k-points may change the gradient by up to a quarter, or by 0.04 × 10²¹ V/m² where it is small."]}, "run_times": {"this_property": ["r²SCAN single point with electric field gradients, 2 runs (12 atoms): 11 s (540 k-points) and 16 s (1,125 k-points) on 16 vCPUs (AMD EPYC).", "r²SCAN single point (12 atoms, 540 k-points): 17 s on 16 vCPUs (AMD EPYC).", "Together these used 12 vCPU-minutes."]}}